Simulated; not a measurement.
{"formula": "Sc2VO4(AsO4)", "space_group": "I-4m2", "property": "spin–orbit splittings at the band edges", "method": {"name": "r²SCAN with spin–orbit coupling", "program": "dft", "known_error": "In our tests on 11 semiconductors with no atom heavier than tellurium, r²SCAN's split-off energies were typically 5% under the measured ones (in Carrier and Wei, arXiv:cond-mat/0403409), while its gaps are usually too narrow, and its spin splittings have had only one test against measurement (Sakano et al., arXiv:1205.3005)."}, "notes": ["The bands, and so the gap, were made self-consistent with spin–orbit coupling, with no atom moved.", "The remaining notes are on the crystal's structure and ground state.", "In our tests on thirteen oxides of pentavalent V, the gap in r²SCAN was from 13% narrower than the measured one to 30% wider, and more often wider."], "values": {"r²SCAN_gap_without_the_coupling_eV": 3.55, "r²SCAN_gap_with_the_coupling_eV": 3.55, "valence_top_at": "Γ", "conduction_bottom_at": "Γ", "valence_spin_splitting_meV": 0, "valence_spin_splitting_coefficient_α_eV_Å": "under 0.05", "conduction_spin_splitting_meV": 0, "conduction_spin_splitting_coefficient_α_eV_Å": "under 0.05"}, "structure": {"cell": {"a": 6.753, "c": 6.119}, "sites": [["Sc", "2a", 0, 0, 0], ["Sc", "2c", 0, 0.5, 0.25], ["V", "2b", 0, 0, 0.5], ["As", "2d", 0, 0.5, 0.75], ["O", "8i", 0.1915, 0, 0.6806], ["O", "8i", 0.3123, 0, 0.0687]], "relaxed_in": "r²SCAN", "starting_structure": "a calculated one, made by putting other elements into a structure from the Materials Project or the Crystallography Open Database and relaxing it with the learned potential PET-OMat"}, "ground_state": {"method": "r²SCAN", "program": "dft", "energy_above_hull_meV_per_atom": 1, "magnetic_order": "none"}, "notes_on_the_results": {"notes": ["Without the coupling, neither edge is a threefold level that lies clear of the other bands, so no split-off energy is given.", "Spins at the valence edge: the band's two branches lie within 1 meV of each other. Near Γ they have no splitting that is linear in k, or one with a coefficient under 0.05 eV Å.", "Spins at the conduction edge: the band's two branches lie within 1 meV of each other. Near Γ they have no splitting that is linear in k, or one with a coefficient under 0.05 eV Å."]}, "run_times": {"this_property": ["r²SCAN+SOC single point with band energies (12 atoms, 4×4×4 k-mesh, with a search for the band edges over many further k-points): 11 s on 16 vCPUs (AMD EPYC)."]}}